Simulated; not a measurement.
{"material": "amorphous Ge₃₂Se₆₃S₅", "family": "selector and phase-change alloys", "design": {"base": "Se", "second": "S", "second_percent": 5, "third": "Ge", "third_percent": 32, "fourth": null, "fourth_percent": 0}, "nominal_atomic_percent": {"Ge": 32.0, "S": 5.0, "Se": 63.0}, "method": "One cell of this glass, which learned potentials quenched from the melt and DFT then relaxed. One cell's values scatter about the glass's. The melts were cooled under a load, which was chosen to bring six trial glasses near their measured densities. So fast a quench leaves more disorder than a real glass has, and the composition may really crystallise or unmix. VASP then calculated the cells in r²SCAN+rVV10 at one k-point, without spin. A cell counts as relaxed if no force is over 0.15 eV/Å. A learned potential proposes how the ions follow a strain or a field, and directions in which it slides are pinned. That can leave one cell's modulus a fifth too high. The moduli are Voigt's averages, an upper bound. Neighbours are counted within 0.4 Å of the sum of their covalent radii but not across four-membered rings, and their means are over the atoms. The mean bond length averages each kind of bond's median. The formation energy is from the elements' crystals and molecules, whose runs had their own cutoff and k-meshes, with no correction. The electrons' responses are plain r²SCAN's. The spectrum is of independent electrons on a finer mesh, with the empty bands raised by HSE06's shift. Tauc's line is fitted where α is 100,000 to 400,000 per cm. The index is at 1550 nm, from that spectrum alone. The index leaves out the defects' absorption, below the Tauc gap or under 0.25 eV in r²SCAN. A nearly gapless cell's index can be a fifth from the others'.", "check_against_measurements": {"summary": "Against measurements on chalcogenide films and glasses, this method's mean error, and its root-mean-square error in a change, were: density 3% low and 4% (32 cases, and 1 with no value); Young's modulus 14% low and 20% (32 cases); index 7% high and 11% (18 cases); dielectric constant κ 4% high and 24% (8 cases, and 2 with no value); Tauc gap 22% low and 29% (27 cases). Over amorphous materials of all sorts, they were 1% high and 2% for 50 bond lengths, and 1% high and 13% for 53 coordination numbers. Between like materials the Tauc gap did no better than predicting no change. There were too few cases to judge dielectric constant κ. No formation energy or thermal conductivity was compared.", "properties": {"density": {"bar": "met", "least_change_taken_as_resolved": "10%"}, "Young's modulus": {"bar": "missed, with an error in a change of 20%, against a bar of 13% and 44% for predicting no change", "least_change_taken_as_resolved": "22%"}, "refractive index": {"bar": "missed, with an error in a change of 11%, against a bar of 3.5% and 22% for predicting no change", "least_change_taken_as_resolved": "13%"}, "mean bond length": {"bar": "missed, with an error in a change of 2.7% among films, against a bar of 2% and 22% for predicting no change", "least_change_taken_as_resolved": "4%"}, "mean coordination number": {"bar": "missed, with an error in a change of 13% (15% among films), against a bar of 10% and 69% for predicting no change", "least_change_taken_as_resolved": "17%"}}, "failed": {"Tauc gap, between like materials": "an error in a change of 29%, against a bar of 9% and 24% for predicting no change"}}, "atoms_in_the_cell": {"Ge": 32, "S": 5, "Se": 63}, "density_g_per_cm3": 4.124, "youngs_modulus_gpa": 14.997, "mean_coordination": 2.64, "mean_bond_length_angstrom": 2.374, "formation_energy_ev_per_atom": -0.199, "static_dielectric_constant": 9.172, "refractive_index": 2.476, "tauc_gap_ev": 1.5, "bulk_modulus_gpa": 11.15, "shear_modulus_gpa": 5.878, "electronic_dielectric_constant": 6.02, "hse06_gap_between_levels_at_gamma_ev": 1.433, "failures": [], "structure_from_the_learned_potential": {"cubic_cell_side_angstrom": 14.283, "positions_angstrom": {"Ge": [[2.101, 5.982, 10.074], [13.145, 1.361, 3.372], [13.446, 13.031, 7.737], [0.877, 0.964, 6.529], [5.848, 8.22, 4.085], [10.634, 13.775, 9.582], [12.622, 9.634, 3.121], [12.33, 9.322, 8.442], [4.758, 3.556, 10.698], [3.743, 0.487, 8.702], [7.49, 5.309, 4.291], [10.055, 6.474, 8.49], [9.242, 8.809, 12.766], [7.968, 1.667, 13.27], [3.544, 11.138, 7.745], [9.454, 10.752, 10.297], [6.565, 10.431, 13.139], [0.063, 10.313, 0.133], [1.607, 5.269, 1.818], [13.117, 6.298, 8.367], [8.173, 5.524, 11.86], [1.422, 7.12, 12.94], [3.472, 8.02, 5.809], [0.09, 2.456, 0.122], [6.95, 13.43, 3.792], [7.326, 2.359, 4.86], [11.422, 0.987, 12.124], [5.962, 12.61, 6.944], [2.87, 11.555, 13.848], [5.649, 13.54, 0.428], [10.218, 0.805, 3.956], [9.318, 8.442, 3.877]], "S": [[8.666, 12.782, 10.027], [7.467, 9.655, 3.676], [5.721, 0.915, 4.33], [3.691, 13.605, 13.653], [7.711, 12.399, 5.622]], "Se": [[7.887, 9.152, 0.368], [0.902, 11.504, 12.512], [4.969, 4.273, 12.981], [0.177, 2.574, 4.933], [13.751, 4.604, 0.968], [2.85, 3.239, 2.061], [6.341, 1.49, 0.766], [3.202, 1.747, 10.685], [9.175, 1.447, 5.995], [2.476, 2.584, 14.137], [12.785, 7.91, 6.61], [8.883, 13.719, 2.521], [13.734, 8.094, 13.794], [12.276, 10.936, 1.092], [9.074, 3.739, 13.157], [2.298, 8.177, 10.971], [10.796, 10.519, 12.24], [6.829, 0.856, 11.346], [6.084, 6.314, 12.742], [0.992, 5.421, 8.082], [4.247, 5.336, 9.251], [10.348, 1.764, 10.141], [7.528, 9.385, 11.051], [5.408, 12.228, 2.406], [13.202, 2.538, 12.318], [12.293, 13.232, 11.202], [10.0, 9.826, 8.212], [4.329, 9.837, 12.925], [12.7, 7.78, 10.2], [14.096, 0.843, 8.658], [0.577, 12.98, 5.837], [12.266, 7.275, 2.808], [2.884, 5.788, 5.219], [13.819, 11.077, 9.079], [5.8, 10.747, 8.398], [0.94, 5.04, 11.895], [6.162, 6.368, 2.685], [9.985, 0.495, 13.943], [9.122, 6.632, 5.448], [2.635, 12.714, 9.317], [2.875, 6.853, 0.527], [3.729, 9.165, 3.751], [1.86, 10.829, 1.613], [10.166, 6.708, 12.519], [0.311, 9.978, 4.141], [0.936, 6.096, 3.952], [10.73, 10.213, 4.499], [11.565, 4.553, 8.484], [10.101, 7.349, 1.907], [2.199, 9.179, 7.486], [6.075, 0.339, 8.193], [3.945, 12.34, 5.75], [12.103, 13.714, 4.264], [6.366, 4.156, 6.039], [8.118, 3.491, 2.917], [7.927, 5.786, 9.521], [14.061, 0.479, 1.376], [5.741, 7.627, 6.393], [11.12, 13.255, 7.337], [7.328, 12.636, 13.269], [3.078, 1.711, 6.784], [6.961, 2.845, 10.094], [11.238, 2.688, 2.93]]}}, "structure_relaxed_by_dft": {"cubic_cell_side_angstrom": 14.429, "positions_angstrom": {"Ge": [[2.188, 6.032, 10.211], [13.224, 1.422, 3.541], [13.543, 13.287, 7.828], [0.869, 1.054, 6.652], [5.962, 8.372, 3.97], [10.743, 13.948, 9.755], [12.731, 9.759, 3.05], [12.432, 9.562, 8.527], [4.655, 3.445, 10.863], [3.738, 0.438, 8.781], [7.575, 5.426, 4.228], [10.265, 6.747, 9.459], [9.338, 8.724, 12.588], [8.033, 1.626, 13.474], [3.531, 11.273, 7.74], [9.496, 10.898, 10.306], [6.701, 10.401, 13.32], [0.116, 10.388, 0.128], [1.663, 5.29, 1.923], [13.321, 6.598, 8.614], [8.028, 5.266, 11.684], [1.558, 7.124, 13.123], [3.617, 8.17, 5.8], [0.104, 2.474, 0.244], [6.953, 13.62, 3.817], [7.368, 2.445, 4.853], [11.533, 0.976, 12.354], [5.956, 12.779, 6.962], [2.919, 11.645, 14.086], [5.767, 13.585, 0.427], [10.255, 0.822, 4.02], [9.412, 8.537, 3.683]], "S": [[8.748, 12.958, 10.162], [7.563, 9.771, 3.349], [5.751, 0.987, 4.363], [3.895, 13.596, 13.634], [7.686, 12.504, 5.613]], "Se": [[8.09, 8.896, 0.131], [1.021, 11.506, 12.636], [4.761, 4.403, 13.063], [0.082, 2.676, 5.104], [13.946, 4.637, 1.083], [2.896, 3.238, 2.124], [6.397, 1.414, 0.797], [3.187, 1.576, 10.832], [9.174, 1.493, 6.033], [2.504, 2.532, 14.364], [12.785, 8.042, 6.754], [8.937, 13.857, 2.595], [14.014, 8.143, 13.947], [12.398, 10.957, 0.964], [8.974, 3.783, 13.31], [2.658, 8.131, 11.246], [10.888, 10.496, 12.191], [6.873, 0.775, 11.59], [6.001, 6.283, 12.428], [1.059, 5.823, 8.153], [4.176, 5.096, 9.259], [10.458, 1.791, 10.383], [7.58, 9.492, 11.029], [5.364, 12.435, 2.474], [13.35, 2.501, 12.581], [12.382, 13.361, 11.39], [10.113, 10.058, 8.207], [4.529, 9.798, 13.86], [13.074, 8.212, 10.369], [14.265, 0.905, 8.798], [0.522, 13.242, 5.907], [12.446, 7.381, 2.838], [3.035, 5.906, 5.267], [13.942, 11.312, 9.104], [5.791, 10.908, 8.415], [0.909, 5.122, 11.987], [6.197, 6.443, 2.629], [10.073, 0.509, 14.172], [9.165, 6.824, 5.34], [2.612, 12.811, 9.353], [2.967, 6.809, 0.595], [3.815, 9.289, 3.712], [1.811, 11.012, 1.713], [10.18, 6.568, 12.169], [0.237, 10.219, 4.107], [1.034, 6.146, 4.065], [10.795, 10.328, 4.357], [11.81, 4.867, 8.997], [10.349, 7.399, 1.787], [2.271, 9.262, 7.481], [6.08, 0.329, 8.272], [3.921, 12.536, 5.771], [12.149, 13.89, 4.361], [6.441, 4.287, 6.0], [8.177, 3.55, 2.893], [8.12, 5.464, 9.357], [14.262, 0.546, 1.586], [5.93, 7.843, 6.305], [11.209, 13.549, 7.469], [7.558, 12.575, 13.603], [3.096, 1.735, 6.893], [6.906, 2.774, 10.339], [11.304, 2.718, 3.016]]}}, "run_times": ["melt and quench on a learned NEP in LAMMPS, and an anneal on PET-MAD-S 1.6, 6 runs (100 atoms): 1,038 to 1,108 s each on 4 vCPUs (AMD EPYC).", "r²SCAN+rVV10 relaxation in VASP, 6 runs (100 atoms): 473 to 1,585 s each on 16 vCPUs (AMD EPYC).", "r²SCAN response to a field in VASP, 4 runs (100 atoms): 1,676 to 2,338 s each on 16 vCPUs (AMD EPYC).", "r²SCAN+rVV10 force constants in VASP, 4 runs (100 atoms): 725 to 832 s each on 16 vCPUs (AMD EPYC).", "r²SCAN+rVV10 elastic constants in VASP, 6 runs (100 atoms): 1,260 to 1,879 s each on 16 vCPUs (AMD EPYC).", "HSE06 levels in VASP, 4 runs (100 atoms): 149 to 215 s each on 16 vCPUs (AMD EPYC, Intel Xeon).", "r²SCAN optical spectrum in VASP, 4 runs (100 atoms): 502 to 807 s each on 16 vCPUs (AMD EPYC, Intel Xeon)."]}